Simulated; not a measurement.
{"conductor": "NiAl (CsCl type)", "boundary": "Σ5 (210)[001] symmetric tilt boundary", "disorientation_deg": 36.9, "guest": "Ti in place of Al", "series": ["The resistance that guests add to the Σ5 (210)[001] symmetric tilt boundary of NiAl (CsCl type)", "The resistance that Ti adds to conductors' grain boundaries"], "method": "Landauer transmission at zero bias between two semi-infinite perfect crystals, from plane-wave PAW DFT in our DFT code, in r²SCAN, PBEsol and LAK (the meta-GGA of Lebeda, Aschebrock and Kümmel), all on one structure. The junction's potential comes from a slab of 78 atoms, with about 15 Å or more of each crystal, k-points that span 38 Å or more, a Gaussian smearing of 0.1 eV and no search for lower electronic states. Each crystal's potential comes from a bulk run of its own. The plane waves fade out smoothly around 480 eV in r²SCAN, 360 eV in PBEsol and 570 eV in LAK. The conductance per area, G, is averaged over the electrons' energies at 300 K, with the atoms at rest, and is summed over 946 inequivalent k-points in r²SCAN, which the program refined. With G₁ and G₂ the perfect crystals' ballistic conductances, the specific resistance is 1/G − (1/G₁ + 1/G₂)/2, a formula that takes the arriving electrons' directions to be randomised. 1 fΩ m² is 10⁻¹⁵ Ω m². Those sizes and methods are of the cell with 5.45 guests per nm². The clean boundary has the same cutoffs, in its own repeat.", "structure_found_by": "The clean boundary is flat, ordered and at 0 K. 932 trials on interatomic potentials, ranked by the learned potential PET-MAD, proposed its forms, at the crystal's own composition. r²SCAN relaxed the best in a periodic bicrystal, whose boundaries are about 14 Å apart, and this is the lowest that ended soundly, or the simplest that ties with it. It was then set between two perfect crystals at r²SCAN's lattice, which were held at the offset of that bicrystal's grains, and r²SCAN relaxed the 21 Å between them again, in a slab with about 7 Å or more of each. At 1.36 guests per nm², a learned potential proposed the guest's sites, r²SCAN relaxed 6 of them, and the lowest sound one was taken. Each denser cell starts from that site in a smaller repeat, with no new search, so it needn't be the lowest form at its coverage, and whether it would form wasn't calculated. Every cell was relaxed as a bicrystal with guests at one of its two boundaries, whose grains could part and slide, and then between perfect crystals as the clean one was. The guests are an ordered array, and not a random one. The dilute guest had no moment over 0.1 μB, so no cell has spin.", "tests": "On 15 ordered grain boundaries in 11 conductors, 25 Å of each crystal in the slab changed the resistance by at most 0.5%. Relaxing a region about 10 Å thicker around each of those boundaries changed its resistance by at most 2%. As a second code, SIESTA with TBtrans repeated 200 of our smaller ordered boundaries in PBEsol, on the same structures and by the same formula. Of those, 95 had a guest, and 183 were drawn at random. It gave no result on 2 more. Our DFT code's whole resistance differed from SIESTA's by a median 1.3%, and by at most 20%. In seven null tests, in which the guest was the host's own atom in a shaken supercell, the resistance came within 1.5% of the clean boundary's, and our margin for a real change is twice that. Without the refined run, what the guests add in the main method moved by a median 0.2% of the clean boundary's resistance, and by at most 3%, in 51 cells of 19 cases. A null test at copper's coherent twin was then 3.6% off, so without that run the margin is 7% at a boundary that reflects under a tenth.", "lab_check": "We found no usable measurement of what a known amount of an impurity adds to a boundary's resistance. On elemental metals' clean boundaries this method missed its lab check, as in earlier studies, since real polycrystals resisted up to several times as much.", "the_dilute_site": {"about": "In r²SCAN, PBEsol and RPBE, on r²SCAN's structures, scaled to each method's lattice, at a fixed length and at 0 K. A negative energy favours the boundary over the guest's lowest such site in the bulk. In 20 tests, twice the area moved such an energy by about 0.04 eV on average (3 to 6% of the mean size), and by 0.2 eV at most. The lab check above isn't of these energies.", "sort": "in place of Al", "distance_from_the_boundary's_plane_A": 0.57, "segregation_energy_eV": {"r²SCAN": -0.67, "PBEsol": -0.56, "RPBE": -0.56}}, "by_coverage": [{"guests_per_nm2": 1.36, "guests'_spacing_along_their_rows_and_between_those_A": [8.6, 8.6], "doubts": ["Some of these results are doubtful; see the notes after them."], "results": {"r²SCAN": {"specific_resistance_fOhm_m2": 0.906, "conductance_per_fOhm_m2": 0.5294, "perfect_crystal's_ballistic_conductance_per_fOhm_m2": 1.02, "percent_of_channels_reflected": 48.0, "program's_estimate_of_the_k_sum's_error_in_the_conductance_percent": 0.8}, "PBEsol": {"specific_resistance_fOhm_m2": 0.866, "conductance_per_fOhm_m2": 0.5424, "perfect_crystal's_ballistic_conductance_per_fOhm_m2": 1.02, "percent_of_channels_reflected": 47.0, "program's_estimate_of_the_k_sum's_error_in_the_conductance_percent": 0.7}, "LAK": {"specific_resistance_fOhm_m2": 0.954, "conductance_per_fOhm_m2": 0.5155, "perfect_crystal's_ballistic_conductance_per_fOhm_m2": 1.01, "percent_of_channels_reflected": 49.2, "program's_estimate_of_the_k_sum's_error_in_the_conductance_percent": 0.7}}, "clean_boundary's_specific_resistance_fOhm_m2": {"r²SCAN": 0.817, "PBEsol": 0.783, "LAK": 0.851}, "added_resistance_fOhm_m2": {"r²SCAN": 0.089, "PBEsol": 0.084, "LAK": 0.102}, "added_as_percent_of_the_clean": {"r²SCAN": 11, "PBEsol": 11, "LAK": 12}, "agreement": "All 3 methods with a value have it raise the resistance, by 11% to 12%.", "in_r²SCAN": {"guest's_neighbours_within_1.25_times_its_shortest_bonds_A": {"Ni": [2.46, 2.46, 2.59, 2.59, 2.64, 2.64], "Al": [2.88, 2.88, 2.91, 2.91, 2.95, 2.95, 2.99]}, "widening_over_the_clean_boundary_A": 0.0, "grains'_slide_from_the_start_A": 0.0, "largest_change_in_a_distance_under_3.5_A_from_the_start_A": 0.01, "guest's_Bader_charge_e": 1.38}, "notes_on_the_results": {"doubts": ["In r²SCAN and PBEsol and LAK this cell or the clean one lacks the second, refined self-consistent run, so their difference is less sure."]}}, {"guests_per_nm2": 2.73, "guests'_spacing_along_their_rows_and_between_those_A": [5.7, 6.4], "doubts": ["Some of these results are doubtful; see the notes after them."], "results": {"r²SCAN": {"specific_resistance_fOhm_m2": 0.996, "conductance_per_fOhm_m2": 0.5056, "perfect_crystal's_ballistic_conductance_per_fOhm_m2": 1.02, "percent_of_channels_reflected": 50.3, "program's_estimate_of_the_k_sum's_error_in_the_conductance_percent": 0.8}, "PBEsol": {"specific_resistance_fOhm_m2": 0.972, "conductance_per_fOhm_m2": 0.5129, "perfect_crystal's_ballistic_conductance_per_fOhm_m2": 1.02, "percent_of_channels_reflected": 49.9, "program's_estimate_of_the_k_sum's_error_in_the_conductance_percent": 0.8}, "LAK": {"specific_resistance_fOhm_m2": 1.03, "conductance_per_fOhm_m2": 0.495, "perfect_crystal's_ballistic_conductance_per_fOhm_m2": 1.01, "percent_of_channels_reflected": 51.2, "program's_estimate_of_the_k_sum's_error_in_the_conductance_percent": 0.8}}, "clean_boundary's_specific_resistance_fOhm_m2": {"r²SCAN": 0.817, "PBEsol": 0.783, "LAK": 0.851}, "added_resistance_fOhm_m2": {"r²SCAN": 0.178, "PBEsol": 0.189, "LAK": 0.183}, "added_as_percent_of_the_clean": {"r²SCAN": 22, "PBEsol": 24, "LAK": 21}, "agreement": "All 3 methods with a value have it raise the resistance, by 21% to 24%.", "in_r²SCAN": {"guest's_neighbours_within_1.25_times_its_shortest_bonds_A": {"Ni": [2.45, 2.45, 2.57, 2.57, 2.63, 2.63], "Al": [2.87, 2.87, 2.92, 2.92, 2.94, 2.94, 3.01]}, "widening_over_the_clean_boundary_A": 0.01, "grains'_slide_from_the_start_A": 0.02, "largest_change_in_a_distance_under_3.5_A_from_the_start_A": 0.16, "guest's_Bader_charge_e": 1.37}, "notes_on_the_results": {"doubts": ["In r²SCAN and PBEsol and LAK this cell or the clean one lacks the second, refined self-consistent run, so their difference is less sure."]}}, {"guests_per_nm2": 5.45, "guests'_spacing_along_their_rows_and_between_those_A": [2.9, 6.4], "doubts": ["Some of these results are doubtful; see the notes after them."], "results": {"r²SCAN": {"specific_resistance_fOhm_m2": 1.29, "conductance_per_fOhm_m2": 0.4397, "perfect_crystal's_ballistic_conductance_per_fOhm_m2": 1.02, "percent_of_channels_reflected": 56.8, "program's_estimate_of_the_k_sum's_error_in_the_conductance_percent": 0.7}, "PBEsol": {"specific_resistance_fOhm_m2": 1.17, "conductance_per_fOhm_m2": 0.4649, "perfect_crystal's_ballistic_conductance_per_fOhm_m2": 1.02, "percent_of_channels_reflected": 54.5, "program's_estimate_of_the_k_sum's_error_in_the_conductance_percent": 0.7}, "LAK": {"specific_resistance_fOhm_m2": 1.4, "conductance_per_fOhm_m2": 0.4188, "perfect_crystal's_ballistic_conductance_per_fOhm_m2": 1.01, "percent_of_channels_reflected": 58.7, "program's_estimate_of_the_k_sum's_error_in_the_conductance_percent": 0.8}}, "clean_boundary's_specific_resistance_fOhm_m2": {"r²SCAN": 0.817, "PBEsol": 0.783, "LAK": 0.851}, "added_resistance_fOhm_m2": {"r²SCAN": 0.474, "PBEsol": 0.389, "LAK": 0.551}, "added_as_percent_of_the_clean": {"r²SCAN": 58, "PBEsol": 50, "LAK": 65}, "agreement": "All 3 methods with a value have it raise the resistance, by 50% to 65%.", "in_r²SCAN": {"guest's_neighbours_within_1.25_times_its_shortest_bonds_A": {"Ni": [2.46, 2.46, 2.57, 2.57, 2.61, 2.61], "Ti": [2.86, 2.86], "Al": [2.92, 2.92, 2.93, 2.93]}, "widening_over_the_clean_boundary_A": 0.0, "grains'_slide_from_the_start_A": 0.01, "largest_change_in_a_distance_under_3.5_A_from_the_start_A": 0.09, "guest's_Bader_charge_e": 1.33}, "notes_on_the_results": {"doubts": ["In r²SCAN and PBEsol and LAK this cell or the clean one lacks the second, refined self-consistent run, so their difference is less sure."]}}], "the_boundary": {"about": "In r²SCAN, for the clean boundary in the periodic bicrystal. A bond joins unlike atoms within 3.1 Å. An atom is disturbed if its neighbours lie, as a root mean square, over a tenth of the shortest bond from their places in either grain.", "lattice_constants_A": [2.864, 2.864, 2.864], "energy_J_m2": 1.189, "excess_volume_A3_per_A2": 0.34, "repeat's_area_A2": 18.3, "the_boundary's_plane_is": "no mirror or glide plane", "disturbed_atoms_per_nm2": 43.6, "net_bonds_missing_per_nm2": 27.3, "shortest_distances_A": {"bicrystal": {"Al–Al": 2.8, "Al–Ni": 2.37, "Ni–Ni": 2.48}, "bulk": {"Al–Al": 2.86, "Al–Ni": 2.48, "Ni–Ni": 2.86}}}, "structure_at_5.45_guests_per_nm2": {"guest's_place_among_the_atoms_between_counted_from_0": 14, "repeat_in_the_plane_A": [[2.8638, 0.0, 0.0], [0.0, 6.4036, 0.0]], "lower_crystal": {"fills_the_heights_below_A": 4.267, "vectors_A": [[2.8638, 0.0, 0.0], [0.0, 6.4036, 0.0], [0.0, -2.5614, 1.2807]], "atoms_A": [["Ni", -0.717, 4.903, 5.228], ["Al", 0.715, 4.263, 7.149]]}, "atoms_between_A": [["Al", 0.715, 2.983, 4.585], ["Ni", 2.147, 4.904, 5.22], ["Al", 0.715, 0.414, 5.878], ["Ni", 2.147, 2.337, 6.491], ["Al", 0.715, 4.267, 7.145], ["Ni", 2.147, 6.183, 7.823], ["Al", 0.715, 1.71, 8.414], ["Ni", 2.147, 3.634, 9.057], ["Al", 0.715, 5.526, 9.746], ["Ni", 2.147, 1.07, 10.325], ["Al", 0.715, 2.996, 10.977], ["Ni", 2.147, 4.836, 11.766], ["Al", 0.715, 0.402, 12.225], ["Ni", 2.146, 2.334, 12.819], ["Ti", 0.715, 4.201, 13.854], ["Ni", 2.147, 6.188, 14.039], ["Al", 2.147, 2.038, 15.199], ["Ni", 0.715, 0.206, 16.016], ["Al", 2.147, 4.68, 16.361], ["Ni", 0.715, 2.779, 17.062], ["Al", 2.147, 0.858, 17.815], ["Ni", 0.715, 5.29, 18.363], ["Al", 2.147, 3.4, 19.012], ["Ni", 0.715, 1.5, 19.709], ["Al", 2.147, 5.969, 20.307], ["Ni", 0.715, 4.061, 20.922], ["Al", 2.147, 2.137, 21.609], ["Ni", 0.715, 0.201, 22.239], ["Al", 2.147, 4.685, 22.867], ["Ni", 0.715, 2.768, 23.53], ["Al", 2.147, 0.846, 24.155], ["Ni", 0.715, 5.331, 24.797]], "upper_crystal": {"fills_the_heights_above_A": 25.117, "vectors_A": [[-2.8638, 0.0, 0.0], [0.0, -6.4036, 0.0], [0.0, 2.5614, 1.2807]], "atoms_A": [["Ni", 3.579, 1.49, 19.674], ["Al", 2.147, 2.131, 21.595]]}}, "run_times": ["r²SCAN relaxation between two leads, in our DFT code (54 atoms): 8 s on one H200.", "r²SCAN relaxation of a bicrystal and its third vector, in our DFT code, 2 runs (88 to 176 atoms): 11 to 12 s each on one H100.", "r²SCAN relaxation of a bicrystal and its third vector, in our DFT code, 2 runs (88 to 176 atoms): 36 to 45 s each on 32 vCPUs (AMD EPYC, Intel Xeon).", "r²SCAN relaxation between two leads, in our DFT code, 3 runs (54 to 216 atoms): 11 to 24 s each on one H100.", "r²SCAN transmission in our DFT code (312 atoms): 247 s on one H100.", "PBEsol transmission in our DFT code, 2 runs (78 to 312 atoms): 60 to 227 s each on one H100.", "LAK transmission in our DFT code, 2 runs (78 to 312 atoms): 55 to 697 s each on one H100.", "r²SCAN transmission in our DFT code, 3 runs (78 to 156 atoms): 603 to 1,192 s each on 32 vCPUs (AMD EPYC, AMD EPYC 9755, Intel Xeon).", "PBEsol transmission in our DFT code, 2 runs (78 to 156 atoms): 381 to 1,878 s each on 32 vCPUs (AMD EPYC, Intel Xeon).", "LAK transmission in our DFT code, 2 runs (78 to 156 atoms): 766 to 1,962 s each on 32 vCPUs (Intel Xeon).", "r²SCAN relaxation of a bicrystal and its third vector, in our DFT code, 2 runs (44 atoms): 28 to 159 s each on 16 vCPUs (Intel Xeon, Intel Xeon 6975P-C)."]}